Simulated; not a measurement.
{"formula": "Sc12Mn5C15", "space_group": "P-62m", "property": "magnetic ground state among collinear orders", "method": {"name": "r²SCAN", "program": "dft", "known_error": "On metals of V to Ni other than oxides and halides in our tests, it told rightly whether a magnet has a net moment or is an antiferromagnet in 82 of 96, made strong magnets' net moments 14% too large on average, and gave moments to 13 of 22 that have no magnetic order. Its competing phases and elements may have used any of our builds. Put on one zero, their energies agreed within 0.13 meV per atom in nine of ten, but about one magnetic run in fifty ended in another state."}, "notes": ["The moments are spins alone, and a site's is that within a sphere whose radius is about 0.4 of its atom's shortest bond.", "A label such as Sc1 counts that element's sites, in the structure's order.", "Moments that are too large can reverse the polarisation's sign, as they do in iron.", "In our tests r²SCAN made most magnetic metals' net moments too large, a few by over half. A weak moment can be several times too large, and even a large one may not be real."], "caution": "Some of these results are doubtful; see the notes after them.", "structure": {"cell": {"a": 10.036, "c": 4.683}, "sites": [["Sc", "3f", 0.2135, 0, 0], ["Sc", "3f", 0.5626, 0, 0], ["Sc", "6k", 0.1839, 0.4531, 0.5], ["Mn", "2c", "1/3", "2/3", 0], ["Mn", "3g", 0.8457, 0, 0.5], ["C", "3g", 0.2131, 0, 0.5], ["C", "3g", 0.5339, 0, 0.5], ["C", "3g", 0.666, 0, 0.5], ["C", "6j", 0.1934, 0.4698, 0]], "relaxed_in": "r²SCAN", "starting_structure": "a calculated one from the Alexandria database"}, "values": {"magnetic_order": "ferrimagnetic", "kind_of_order_is_decided_in_this_method": true, "net_moment_μB_per_formula_unit": 2.41, "magnetisation_T": 0.069, "site_moments_μB": {"Sc1": -0.06, "Sc2": -0.08, "Sc3": -0.06, "Mn1": -0.59, "Mn2": 1.76, "C1": -0.06, "C3": -0.06, "C4": 0.04}, "spin_polarisation_at_fermi_level_percent": -56, "list_of_orders": [{"order": "parallel spins on Mn2 with Mn1 opposed", "energy_meV_per_magnetic_atom": 0}, {"order": "spins opposed in 2/3 of the Mn2–Mn2 pairs at 2.68 Å, none at 4.68 Å and 1/3 at 7.83 Å", "energy_meV_per_magnetic_atom": 20}, {"order": "spins opposed in 2/3 of the Mn2–Mn2 pairs at 2.68 Å, none at 4.68 Å and 2/3 at 7.83 Å", "energy_meV_per_magnetic_atom": 24}, {"order": "spins opposed in none of the Mn2–Mn2 pairs at 2.68 Å, all at 4.68 Å and 2/3 at 7.83 Å", "energy_meV_per_magnetic_atom": 30}]}, "ground_state": {"method": "r²SCAN", "program": "dft", "energy_above_hull_meV_per_atom": 72}, "notes_on_the_results": {"notes": ["By their coarse meshes of k-points, the list's energies can be several meV off.", "The polarisation is averaged over about 0.1 eV, and is negative since it favours the minority spin.", "Spins are parallel out to 4.68 Å, and opposed in all of the Mn1–Mn2 pairs at 5.09 Å and in none of the Mn2–Mn2 pairs at 5.40 Å.", "This is the lowest state found from 20 collinear starts. The list's distances and energies, per Mn, are from rougher runs with fewer k-points, on the structure relaxed from parallel spins. With the two compared states relaxed and with the full k-points, the best other state whose large spins aren't parallel (spins opposed in none of the pairs at 2.68 Å, all at 4.68 Å and 2/3 at 7.83 Å) lies 12.8 meV per Mn higher. The list leaves out further states, from +28 up."]}}